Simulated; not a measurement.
{"formula": "LiHo3Ge2O8F2", "space_group": "C2/c", "property": "point defect", "of": {"defect": "O vacancy", "site": ["O", "8f", 0.2285, 0.4055, 0.6712]}, "method": {"name": "r²SCAN supercell at one k-point, searched from several starting structures in PBEsol, corrected for its size, and set against HSE06's band edges", "program": "VASP 6.6.1, with our DFT code for the band edges and the permittivity, and pydefect 0.10.1 for the correction", "known_error": "Seven anion vacancies' levels were 0.6 eV from measured ones on average; formation energies were 0.5 eV off for Schottky and Frenkel pairs, nearly all in halides, and a like calculation of neutral oxygen vacancies was 0.8 eV off."}, "notes": ["Aligned by the mean electrostatic potential, HSE06's valence-band top lies 0.78 eV below r²SCAN's, and its conduction-band bottom 0.32 eV above r²SCAN's, whose gap is 5.08 eV with the supercell's settings. The 4f electrons of Ho are held in the core, so any band edge, level or trapping that they would bring is left out. Unless it is said below, a deep level stays put while those edges move, so its depth changes by that edge's shift.", "The remaining notes are on the crystal's structure and ground state.", "Ho is calculated as trivalent, with its 4f electrons held in the core, so their moment and levels are left out. Its PAW file is pslibrary's, regenerated with an added f projector that was set by agreement with VASP.", "The gap in r²SCAN is usually too narrow, but the 4f levels that are left out, above all Pr's and Tb's, can really lie inside a wide gap, and make the real one narrower still."], "caution": "Some of these results are doubtful; see the notes after them.", "values": {"host_band_gap_eV": 6.18, "stable_charges": [2, 0], "further_charges_may_be_stable": true, "transition_levels": [{"charges": "+2/0", "above_valence_band_eV": 2.88, "below_conduction_band_eV": 3.3}], "formation_energy_with_fermi_level_at_valence_band_top_eV": {"+2": -4.75, "+1": -1.55, "0": 1.0}, "formation_energy_with_fermi_level_in_mid_gap_eV": 1.0, "growth_for_these_energies": {"favours_the_defect": "most", "chemical_potentials_from_elements_at_0_K_eV": {"O": -3.0}, "in_equilibrium_with": ["the phases into which the crystal would decompose, in its place", "elemental Ge", "solid LiF from the Materials Project", "solid HoOF from the Materials Project", "solid Ho₂Ge₂O₇ from the Materials Project", "solid LiHoGeO₄ (structure by analogy)"]}, "opposite_growth": {"chemical_potentials_from_elements_at_0_K_eV": {"O": -1.1}, "in_equilibrium_with": ["the phases into which the crystal would decompose, in its place", "O₂ gas at 1000 K and 1 bar"], "adds_to_formation_energy_eV": 1.9}, "capture_of_a_carrier": {"charge_before": 1, "captures": "hole", "zero_phonon_line_eV": 3.2, "relaxation_energy_eV": 2.21, "mean_phonon_energy_meV": 40, "huang_rhys_factor": 55.0, "classical_barrier_to_nonradiative_capture_eV": 0.11, "emission_peak_if_radiative_eV": 0.99, "emission_width_at_300_K_eV": 0.87}}, "structure": {"cell": {"a": 17.533, "b": 5.04, "c": 11.574, "beta": 130.71}, "sites": [["Li", "4c", 0.25, 0.25, 0], ["Ho", "4e", 0, 0.7104, 0.25], ["Ho", "8f", 0.1212, 0.2939, 0.1496], ["Ge", "8f", 0.1455, 0.2645, 0.4901], ["O", "8f", 0.0329, 0.4229, 0.4283], ["O", "8f", 0.1321, 0.0796, 0.9756], ["O", "8f", 0.1556, 0.4313, 0.3665], ["O", "8f", 0.2285, 0.4055, 0.6712], ["F", "8f", 0.0701, 0.0929, 0.6676]], "relaxed_in": "r²SCAN", "starting_structure": "a measured one from the Crystallography Open Database"}, "ground_state": {"method": "r²SCAN", "program": "our DFT code", "energy_above_hull_meV_per_atom": 7, "magnetic_order_without_4f_moments": "none"}, "notes_on_the_results": {"notes": ["Charges from +2 to 0 were calculated, in a supercell of 96 atoms whose images lie 11.6 Å apart. There, at one mean-value k-point, away from Γ, VASP relaxed eight defect structures with PBEsol, and then, with r²SCAN, the best at each charge that the defect held. A relaxation stops, often at its first step in the second functional, once it is predicted to gain under 4 meV more in the first or 8 meV in the second, and that gain is counted. One that runs out of steps may have up to 50 meV left. The size correction (after Kumagai and Oba) uses a static permittivity of 11.4 to 16.5 by axis. Of three sites it is on the one that is lowest at a charge of +2, by 0.37 and 0.76 eV in PBEsol. Its other charges were started only there, and on another site its levels may differ. Of the four sites that O has, only three were calculated.", "The level (+2/0) takes more than one electron at once (negative U), and there the charge +1 lies 0.32 eV higher.", "At a charge of +2, its nearest Ge (at first 1.74 Å away) moves about 0.15 Å outwards. At a charge of 0, its nearest Ge (at first 1.74 Å away) moves about 0.3 Å inwards.", "These energies put the crystal 7 meV per atom above its competing phases of other formulas, which is within the functional's error, so it is taken as level with them, which narrows the chemical potentials' range or fixes them.", "At a charge of +1 the defect can capture a hole from the valence-band top, which frees 3.20 eV. The atoms then move, by 5.5 amu^½ Å in mass-weighted distance, and give 2.21 eV to phonons, so the emission peaks at 0.99 eV. Of that relaxation, 0.41 eV is the correction for the cell's size, mostly for the ions' polarisation beyond it. The motion and its forces are only those within the cell. By the forces that set off that motion, the phonons' mean energy is 40 meV, and so the Huang–Rhys factor is 55. That makes the band 0.70 eV wide at half its height in the cold, and 0.87 eV at 300 K. The two states' parabolas cross 0.11 eV up, which is the classical barrier to capture without light. Any error in HSE06's gap passes into these energies. This capture is at the level (+2/+1), 3.20 eV above the valence-band top and 2.98 eV below the conduction-band bottom. That isn't among the levels above, since the state at a charge of +1 misses being stable by 0.32 eV where it comes nearest. In that state, with one unpaired electron and 56% of the atoms' spin on one Ge and one O, its nearest Ge (at first 1.74 Å away) moves about 0.1 Å inwards. Stiff modes rule the phonons' mean energy, so the Huang–Rhys factor is a lower bound. The hole is taken from its band's edge, though by this method it first traps itself in this crystal, by 0.96 eV, which would lower the zero-phonon line by as much. In our tests in GaN, this method's emission peaks were 0.15 to 0.9 eV too low.", "No run was made at a negative charge, since the search stops where PBEsol shows no level of the defect's own for more electrons, so such a state isn't ruled out.", "F₂ and O₂ are taken as no richer than at 1000 K and 1 bar, and all else is at 0 K. With the Fermi level less than 2.37 eV above the valence-band top its energy is below zero, so it would form until it had pushed the Fermi level back.", "HSE06 often makes so wide a gap too narrow, by a few tenths of an eV or, in the widest, by over 2 eV, so levels may lie further from one edge or both than is given, and one just inside the true gap may be missed. The edges' error also passes into the formation energies of charged states, and of those with a shallow or localised carrier."]}, "run_times": {"this_property": ["Our DFT code, r²SCAN single point (32 atoms, 24 k-points): 35 s on 4 vCPUs (Intel Xeon).", "Our DFT code, HSE06 single point (32 atoms, 24 k-points): 2.0 min on 16 vCPUs (AMD EPYC).", "Our DFT code, r²SCAN single point with band energies (32 atoms, 72 k-points, bands at 4 k-points): 17 s on 16 vCPUs (Intel Xeon).", "Our DFT code, r²SCAN DFPT Γ-point phonons, permittivity and Born charges with their ground state (32 atoms, 24 k-points, 24-point k-mesh for the field's response in a reduced basis): 26 min on 16 vCPUs (Intel Xeon).", "pydefect, finite-size charge corrections, 10 runs: 2 to 3 s each on 4 vCPUs (AMD EPYC), summing to 22 s.", "Its runs, timed or not, include those on the perfect crystal, and any on an element, but not those behind its hull of competing phases."]}}